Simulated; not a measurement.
{"formula": "PuHBrCl", "space_group": "R3m", "property": "effective masses", "method": {"name": "r²SCAN+rVV10 without spin–orbit coupling or phonons, as the bare bands' conductivity masses, averaged over each edge's carriers at 300 K", "program": "The DFT code and BoltzTraP2 26.3.1"}, "notes": ["A carrier's mass is the harmonic mean over directions.", "The distance to the next band is the least at one k-point, among the states within 0.1 eV of the edge.", "The masses are averaged over magnetic domains.", "The moments are held in their order, which a real crystal may have lost at 300 K. Another order, even of nearly the same energy, can halve or double a heavy mass.", "Values are capped at 50 mₑ. A heavier mass is only rough, and the interpolation's noise can make it far too light.", "The magnetic cell is 4 times as large as the crystal's primitive cell. That folds the bands, so the next band can be the same one, brought from another wavevector.", "In reality an actinide's 5f bands are much changed by spin–orbit coupling and by correlation, which are left out, so the figures for any edge that is made of them are only a rough guide.", "The remaining notes are on the crystal's structure and ground state.", "A partly filled 5f shell has several states in r²SCAN, and a calculation can end in one that is up to 0.1 eV per atom above the lowest, with another gap and another ranking of the magnetic orders.", "r²SCAN puts the filled 5f levels of plutonium too high and the empty ones too low, so the real gap may be much wider than r²SCAN's, as it was by 1.5 to 2 eV in our tests of three dioxides.", "With spin–orbit coupling a gap in r²SCAN+rVV10 is usually too narrow, so it needn't be nearer the real one than the gap without.", "r²SCAN+rVV10 can choose the wrong magnetic order, or give one to a crystal that really has none."], "caution": "Some of these results are doubtful; see the notes after them.", "values": {"electron_mass_mₑ": "over 50", "electron_masses_by_direction_mₑ": {"in the ab plane": 37, "along c": "over 50"}, "electron_density_of_states_mass_mₑ": 23, "effective_density_of_conduction_states_at_300_K_per_cm3": 2.7e+21, "distance_to_the_next_conduction_band_of_its_spin_eV": 0.0, "hole_mass_mₑ": 34, "hole_masses_by_direction_mₑ": {"in the ab plane": 23, "along c": "over 50"}, "hole_density_of_states_mass_mₑ": 18, "effective_density_of_valence_states_at_300_K_per_cm3": 1.9e+21, "distance_to_the_next_valence_band_of_its_spin_eV": 0.0}, "structure": {"cell": {"a": 3.905, "c": 20.145}, "sites": [["Pu", "3a", 0, 0, 0], ["H", "3a", 0, 0, 0.3356], ["Br", "3a", 0, 0, 0.7641], ["Cl", "3a", 0, 0, 0.5805]], "relaxed_in": "r²SCAN+rVV10", "starting_structure": "a calculated one from the Alexandria database"}, "ground_state": {"method": "r²SCAN+rVV10", "program": "dft", "energy_above_hull_meV_per_atom": 0, "magnetic_order": "antiferromagnetic"}, "notes_on_the_results": {"notes": ["Electrons: 36.7 mₑ in the ab plane and 760 along c, with a harmonic mean of 54. Their density-of-states mass, with all bands and valleys, is 22.6 mₑ. At the edge's own wavevector, the next band of its spin lies 0.08 eV higher. Among the states within 0.1 eV of the edge, that vertical distance falls to zero.", "Holes: 23.0 mₑ in the ab plane and 520 along c, with a harmonic mean of 33.8. Their density-of-states mass, with all bands and valleys, is 18.1 mₑ. At the edge's own wavevector, the next band of its spin lies 0.07 eV lower. Among the states within 0.1 eV of the edge, that vertical distance falls to zero.", "The gap of these bands, 0.63 eV, is well under HSE06's, 3.20, so their edges may be other states than the real ones, or have other shapes.", "A check of the slopes at some points suggests that the interpolation makes the electrons about 10% too heavy.", "The remaining notes are on the crystal's structure and ground state.", "The ground state's moments on plutonium are the spins alone, without the orbital moments that spin–orbit coupling brings. The real moments on plutonium, and their order, may be quite different, or they may vanish.", "In its magnetic order, a distortion shifts atoms by up to 0.02 Å, which is averaged out in the structure that is given."], "on_the_method": {"known_error": "We have no test on magnets or on bands as narrow as its electrons' and holes', whose masses depend strongly on the functional, and whose real carriers often hop as small polarons."}}, "run_times": {"this_property": ["r²SCAN+rVV10 single point with band energies, 5 runs (16 atoms, 120 k-points, spin-polarised): from 2.3 min (bands at 5 k-points) to 7.6 min (bands at 320 k-points) on 16 vCPUs (Intel Xeon), summing to 25 min.", "BoltzTraP2, band interpolation and Boltzmann transport (16 atoms, 16 bands, 156 irreducible k-points): 7 s on 4 vCPUs (AMD EPYC).", "Together these used 6.7 vCPU-hours."]}}